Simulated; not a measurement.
{"formula": "Gd2V2O7", "space_group": "C2", "property": "Mössbauer parameters", "of": {"nucleus": "155Gd"}, "method": {"name": "r²SCAN", "program": "dft", "known_error": "In our tests its isomer shifts missed 17 measured ones by 0.02 mm/s on average, of a range of 0.7."}, "notes": ["The parameters are for atoms at rest. Velocities are for the γ ray of 86.5 keV. They are calculated without the U, on the structure and in the magnetic order that r²SCAN+U gave. The coupling is eQVzz, for the ground level's tabulated quadrupole moment Q of +1270 mb (Stone, IAEA, INDC(NDS)-0833, 2021). A site's number counts its element's sites in the structure's order.", "The isomer shift is against a source in SmPd₃, from the density at the nucleus by a straight line that is fitted to the measured shifts of 17 sites. Thirteen of those sites are in closely related silicides, and none is in an oxide. In our tests on three metals, Vzz was 0.4 to 1.6 times the measured one.", "Spin–orbit coupling is left out, which can move the gradients at and beside Gd. In our tests it moved some heavy elements' by next to nothing, and Bi's in Bi₂Se₃ by over half.", "The gradients are those of the magnetic state, whose order, uneven filling of the orbitals or slight distortion can give a site a gradient or an asymmetry that the structure's symmetry forbids.", "Where the asymmetry is near 1, the signs and Vzz's axis say little.", "The remaining notes are on the crystal's structure and ground state.", "The crystal's structure is within 0.1 Å of space group C2/m.", "In our tests on oxides, the gap in r²SCAN with a U missed measured ones by 0.5 eV on average, and was about as often too wide as too narrow.", "r²SCAN+U can choose the wrong magnetic order, or give one to a crystal that really has none.", "With a U, an order of the d orbitals can distort a crystal far more than it really does."], "caution": "The crystal's structure or ground state is in some doubt; see the notes after the results.", "structure": {"cell": {"a": 6.91, "b": 9.417, "c": 5.131, "beta": 101.19}, "sites": [["Gd", "2a", 0, 0, 0], ["Gd", "2a", 0, 0.3843, 0], ["V", "4c", 0.236, 0.6909, 0.4077], ["O", "2b", 0, 0.6897, 0.5], ["O", "4c", 0.0931, 0.1941, 0.2782], ["O", "4c", 0.2339, 0.5359, 0.2084], ["O", "4c", 0.236, 0.8526, 0.2179]], "relaxed_in": "r²SCAN+U (U = 1 eV on V)", "starting_structure": "a calculated one from the Alexandria database"}, "values": {"sites": {"Gd1": {"isomer_shift_mm_per_s": 0.51, "quadrupole_coupling_mm_per_s": 6.2, "Vzz_1e21_V_per_m2": 14.1, "asymmetry": 0.99}, "Gd2": {"isomer_shift_mm_per_s": 0.52, "quadrupole_coupling_mm_per_s": 5.97, "Vzz_1e21_V_per_m2": 13.6, "asymmetry": 0.66, "Vzz_axis": "along c"}}, "mean_isomer_shift_mm_per_s": 0.51}, "ground_state": {"method": "r²SCAN+U", "program": "dft", "energy_above_hull_meV_per_atom": 114, "magnetic_order": "ferrimagnetic", "kind_of_order_is_decided_in_this_method": false}, "notes_on_the_results": {"notes": ["At Gd1 the asymmetry is so near 1 that the quadrupole coupling and Vzz have no sign.", "No hyperfine field is given, since in our tests at Eu and Gd its contact part was 3 to 8 times the whole measured field.", "The remaining notes are on the crystal's structure and ground state.", "The crystal's relaxation began in space group C2/m with 11 atoms in the primitive cell, and didn't keep that symmetry.", "Another structure of this formula, one from the Materials Project in space group Fd-3m, lies 53 meV per atom below the crystal.", "The magnetic order is undecided, since the lowest states are too close to rank with confidence.", "The gap depends on the order: in r²SCAN+U and on the same k-points, another state, with opposed spins and no net moment, has a gap that is 0.16 eV wider.", "The electrons with a U may settle in several states, and this is the lowest that a search found in this cell."]}, "run_times": {"this_property": ["r²SCAN single point (11 atoms, 60 k-points, spin-polarised): 60 s on 4 vCPUs (AMD EPYC).", "r²SCAN single point (11 atoms, 240 k-points, spin-polarised): 68 s on 16 vCPUs (AMD EPYC).", "r²SCAN single point with electric field gradients (11 atoms, 240 k-points, spin-polarised): 56 s on 16 vCPUs (AMD EPYC).", "Together these used 37 vCPU-minutes."]}}